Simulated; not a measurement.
{"formula": "ScNi4Rh", "space_group": "F-43m", "property": "orbital make-up of the electronic states", "method": {"name": "r²SCAN, with Löwdin's projections of the states", "program": "our DFT code", "known_error": "In our tests on 61 crystals, our DFT code and VASP agreed within 0.05 eV on a centre and 1 point on a share nine times in ten, but another choice of orbitals often changes a share by 10 to 60% of itself, and typically moves a centre by 0.1 eV, or by 0.3 for an early metal's d and 0.7 for a metal's p."}, "notes": ["Our DFT code projects the states on free atoms' orbitals, made orthogonal by Löwdin's method, and our own script averages over energy, so counts and shares are approximate.", "A shell's centre is the mean energy of the middle 80% of its filled states, over all its element's atoms, and its marks are the means around their 10% and 90% points. Its count includes its share of the bonds, so a formally empty shell has one too.", "Energies are from the Fermi level, and states are counted down to −12 eV, or −17 for Sc 3d. A shell may have gaps between its marks, so its centre is a mean and needn't be a level. Weight in a distant band can pull a mark far out, and the centre too.", "Densities of states are of both spins, and are converged to about 5%, except beside narrow peaks and in dips. Those at the Fermi level are averaged over about 0.1 eV, so beside a steep edge they take in its tail.", "The rest of the states lies in shells that aren't named, such as most elements' outer s, or in no orbital, as between the atoms. Most metals' empty p shells aren't projected on, so their neighbours' counts and shares take in part of that weight.", "The d shell of Sc is wide enough to take in part of the neighbours' states, so its weight in the filled states and at the Fermi level can be too high.", "The remaining notes are on the crystal's structure and ground state.", "r²SCAN can give a metal moments that are too large, or that the real one lacks, and can choose the wrong order."], "caution": "The crystal's structure or ground state is in some doubt; see the notes after the results.", "values": {"filled_shells": {"Sc 3d": {"electrons_per_atom": 1.9, "centre_eV": -2.39, "lower_mark_eV": -4.7, "upper_mark_eV": -0.3}, "Ni 3d": {"electrons_per_atom": 8.8, "centre_eV": -2.07, "lower_mark_eV": -3.9, "upper_mark_eV": -0.5}, "Rh 4d": {"electrons_per_atom": 8.4, "centre_eV": -2.32, "lower_mark_eV": -4.2, "upper_mark_eV": -0.5}}, "states_at_the_fermi_level_per_eV_per_atom": 1.01, "mean_states_per_eV_per_atom_in_ranges_from_the_fermi_level": {"−1.5 to 0 eV": 1.89, "−0.3 to 0 eV": 1.45, "0 to 0.3 eV": 0.83, "0 to 1.5 eV": 0.62}, "shares_at_the_fermi_level_percent": {"Ni 3d": 63, "Rh 4d": 19, "Sc 3d": 8, "the rest": 10}, "states_at_the_fermi_level_per_eV_per_atom_of_its_element": {"Sc 3d": 0.48, "Ni 3d": 0.96, "Rh 4d": 1.15}}, "structure": {"cell": {"a": 6.692}, "sites": [["Sc", "4a", 0, 0, 0], ["Ni", "16e", 0.624, 0.624, 0.624], ["Rh", "4c", 0.25, 0.25, 0.25]], "relaxed_in": "r²SCAN", "starting_structure": "a calculated one from the Alexandria database"}, "ground_state": {"method": "r²SCAN", "program": "our DFT code", "energy_above_hull_meV_per_atom": 50, "magnetic_order": "ferromagnetic"}, "notes_on_the_results": {"notes": ["Within 1.5 eV of the Fermi level the density of states, per eV and atom and averaged over about 0.1 eV, is highest (2.81) at −0.90 eV. It stays above half of that from −1.38 to −0.08 eV. Within 1.5 eV of the Fermi level it is lowest (0.44) at +1.40 eV.", "The remaining notes are on the crystal's structure and ground state.", "The ground state leaves out spin–orbit coupling, which is strong on Rh, and can change or remove the moments, and with them the order and any gap."]}, "run_times": {"this_property": ["Our DFT code, r²SCAN single point with density of states (6 atoms, 9×9×9 k-mesh, 17×17×17 k-mesh for the density of states, spin-polarised): 58 s on 4 vCPUs (AMD EPYC)."]}}